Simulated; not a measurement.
{"property": "migration barrier, by several methods", "host": "SrTiO3", "host_structure": "tetragonal", "defect": "interstitial Cl", "charge": -1, "unpaired_electrons": 0, "definition": "The highest point of the lowest path that was found on which the guest can travel without end in at least one direction, counted from the defect's lowest form (a form is a relaxed local minimum), at a fixed charge and spin. As for diffusion in equilibrium, the path needn't pass through that form, though a guest that starts there has to get out of it first. The guest may take a host atom's site while that atom stays beside it (within 3.3 Å for the lowest form, unless the path has a lower one, and about 4.7 Å on the way, or 0.3 Å more in the larger cell). It leaves out the energy to form the defect, and any trapping at others. That path is r²SCAN's, for travel in all three dimensions, to within about 0.05 eV. A rough first look in r²SCAN tried the charges +1 and −1. This one was taken as the lowest of those over part of the gap. It needn't be the stable one at a given Fermi level.", "in_every_method": "The structures are r²SCAN's, in fixed supercells on the host's r²SCAN lattice, and the other methods' values are at those. A method shares the doubts of those that it builds on. There is no zero-point, thermal or spin–orbit term, and the two functionals have no added dispersion term. The values are for supercells with no spin polarisation, and a state with opposite moments on two parts of the defect can be lower. A charged cell has a uniform background, and no correction, which would nearly cancel in a barrier.", "check_against_measurements": "The only measured barriers of interstitials in oxides were of H, Li and He in TiO₂, SnO₂ and In₂O₃. The methods agreed far better with each other than with those. The search can miss a lower form or path, which no later method would mend, and a measured barrier can include trapping or be along a harder direction.", "methods": [{"method": "r²SCAN", "program": "dft", "how": "Plane-wave PAW DFT, on the host's r²SCAN lattice, with the supercell fixed and all atoms free. Forms were relaxed from many starts and joined by climbing-image elastic bands, in r²SCAN at 420 eV, in 80 sites with one mean-value k-point. The search then went on from its low forms and hops in 270 sites with one mean-value k-point. In all it took 289 relaxations and 239 bands in r²SCAN. r²SCAN's barrier is from single points on the deciding structures, at 520 eV with 2×2×2 k-points. Those runs were made earlier, and aren't among the times below.", "known_error": "It missed 5 measured barriers in oxides by 0.42 eV on average (at worst 1.16 too low).", "barrier_eV": 1.63}, {"method": "HSE06", "program": "dft", "how": "r²SCAN's value, plus the change from r²SCAN to HSE06 in self-consistent single points, in 80 sites at 520 eV with one mean-value k-point.", "known_error": "It missed 5 measured barriers in oxides by 0.44 eV on average (at worst 1.17 too low).", "barrier_eV": 1.54}, {"method": "RPA+ on r²SCAN's orbitals", "program": "dft", "how": "r²SCAN's value, plus the change from r²SCAN to exact exchange with random-phase correlation and a local short-range correction, evaluated once on r²SCAN's orbitals. That is for the whole cell of 80 sites at 500 eV, without the cores' correlation, at the one k-point (½, ½, 0).", "known_error": "It missed 5 measured barriers in oxides by 0.47 eV on average (at worst 1.16 too low). Another k-point moved its change by up to 0.24 eV in a test with a small gap, and by 0.03 or less in four others.", "barrier_eV": 1.68, "each_run_with_its_scf": ["15.4 minutes on 32 vCPUs, with 21 GiB", "17.6 minutes on 32 vCPUs, with 21 GiB"]}, {"method": "RPA+ on HSE06's orbitals", "program": "dft", "how": "HSE06's value, plus the change from HSE06 to exact exchange with random-phase correlation and a local short-range correction, evaluated once on HSE06's orbitals. That is for the whole cell of 80 sites at 500 eV, without the cores' correlation, at the one k-point (½, ½, 0).", "known_error": "It missed 5 measured barriers in oxides by 0.47 eV on average (at worst 1.16 too low). Other k-points moved its change by up to 0.05 eV in five hops in Si and Ge.", "barrier_eV": 1.68, "each_run_with_its_scf": ["20.4 minutes on 32 vCPUs, with 29 GiB", "26.8 minutes on 32 vCPUs, with 29 GiB"]}, {"method": "CCSD(T) embedded in RPA+", "program": "dft", "how": "The value in RPA+ on HSE06's orbitals, plus the change when coupled cluster with singles, doubles and perturbative triples replaces it for a region around the defect, in the same cell and at the same k-point. It keeps about 8 to 11 virtual natural orbitals for each occupied one, with an MP2 correction for more. The rest of the crystal stays in RPA+.", "known_error": "It missed 5 measured barriers in oxides by 0.46 eV on average (at worst 1.13 too low). A larger region or more virtual orbitals moved it by up to 0.03 eV in five simple closed-shell hops.", "why_null": "It wasn't run, since a region of whole shells, with all the nearest neighbours of the atoms that change, would have over about 48 occupied orbitals, the limit that was set for these machines' memory.", "barrier_eV": null}], "structures": {"about": "r²SCAN's places in the smaller cell, in Å, of the atoms near the change, at the minimum and then at the saddle, where like atoms are paired by nearness. The saddle needn't lie beside the minimum, so the arrows needn't show a single hop, and an atom's periodic image may be nearer to the guest than the place that is shown.", "unit_cell_ang": [[5.518, 0.0, 0.0], [0.0, 5.518, 0.0], [0.0, 0.0, 7.827]], "supercell_ang": [[-11.036, 0.0, 0.0], [0.0, 11.036, 0.0], [5.518, -5.518, -7.827]], "atoms": ["Cl 0.00 0.00 0.00 → 0.08 0.27 1.03", "O 2.93 -2.66 -1.10 → 1.87 -1.72 -2.04", "O 1.29 -1.21 -2.02 → 0.37 -0.10 -1.34", "O 2.93 -2.66 1.08 → 2.73 -2.74 0.04", "Ti 1.39 -1.20 -3.83 → 1.41 -1.18 -3.85", "Ti 4.03 -3.82 -0.01 → 4.11 -3.91 -0.06", "Ti 1.82 -1.61 -0.01 → 1.39 -1.18 -0.27", "Sr 1.39 1.59 -1.99 → 1.48 1.76 -2.00", "Sr -1.42 -1.21 -2.09 → -1.51 -1.23 -2.00", "O 4.39 -4.18 -2.05 → 4.16 -3.98 -1.96", "Sr 4.30 -1.05 -2.05 → 4.22 -1.23 -2.00", "Sr 4.28 -1.06 2.06 → 4.11 -1.20 1.92", "O 4.37 -4.21 2.04 → 4.17 -3.95 1.97", "Sr 1.30 -4.06 -2.05 → 1.43 -4.04 -1.96", "Sr 1.31 -4.06 2.06 → 1.40 -3.91 1.92", "O 2.72 -2.63 -3.93 → 2.96 -2.44 -4.01", "Ti -1.56 1.78 -0.01 → -1.46 1.65 -0.12", "O 1.39 -1.11 2.00 → 1.61 -1.41 2.03", "O -1.45 1.62 1.91 → -1.61 1.77 1.96", "Sr 1.38 1.59 1.99 → 1.73 1.87 2.13", "O 0.09 0.27 -3.78 → -0.07 0.06 -3.99", "Sr -1.42 -1.22 2.09 → -1.61 -1.42 2.05", "O -1.41 1.66 -1.92 → -1.49 1.61 -1.98", "O -0.07 -2.52 -4.01 → 0.14 -2.70 -3.88", "O 2.69 -5.27 -0.03 → 2.88 -5.46 0.00", "O 5.59 -2.61 0.01 → 5.47 -2.50 -0.02", "O 0.29 -2.82 0.03 → -0.05 -2.54 0.00", "O 2.84 0.15 -3.91 → 2.67 0.28 -3.84", "O 2.87 0.04 -0.06 → 2.91 0.06 -0.05", "O 2.72 -2.63 3.91 → 2.89 -2.50 3.99", "O 0.08 0.25 3.77 → -0.08 0.07 3.88", "O 0.06 2.89 0.02 → -0.07 3.00 -0.07", "O -2.87 0.36 -0.04 → -2.63 0.07 -0.01", "Ti 4.16 -3.96 -3.87 → 4.13 -3.89 -4.06"]}, "run_times": ["r²SCAN single point, in the DFT code, 2 runs (81 atoms): 11 to 12 s each on 16 vCPUs (AMD EPYC).", "HSE06 single point, in the DFT code, 2 runs (81 atoms): 45 to 47 s each on 16 vCPUs (AMD EPYC).", "RPA+ single point on r²SCAN's orbitals, in the DFT code, 2 runs (81 atoms): 928 to 1,060 s each on 32 vCPUs (AMD EPYC).", "RPA+ single point on HSE06's orbitals, in the DFT code, 2 runs (81 atoms): 1,227 to 1,606 s each on 32 vCPUs (AMD EPYC, Intel Xeon)."]}